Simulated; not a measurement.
{"material": "amorphous SiO₂/largely crystalline HfO₂ with an oxide layer of 75% Sm and 25% P", "family": "dipole layers between amorphous silica and largely crystalline hafnia", "design": {"dopant": "Sm", "codopant": "P", "share": 25}, "added_cations_1e14_per_cm2": {"P": 1.81, "Sm": 5.44}, "method": "Learned potentials made this structure. NEP89 quenched the two films, and PET-MAD relaxed them, and then, with every mass set to 25 u, melted the middle of the stack at 5000 K, held it at 3200 K for 4.5 ps, cooled it to 1400 K in 9 ps and then to 100 K, and relaxed it. r²SCAN in our DFT code at 500 eV (PAW, Γ point, dipole correction) then relaxed it for up to 12 steps, towards 0.12 eV/Å. Atoms tagged 0 stayed where the potentials put them, and those tagged 2 moved as one body. The undoped stacks' and crystalline oxides' values were calculated beforehand in our DFT code, with the same PAW files. A threshold shift is the vacuum step of a blank, which is the same stack with a layer of HfO₂, less this stack's. The learned potential is poor for open 4f shells, so it melted Y in place of Sm, and only the DFT relaxation tells the two apart. There Sm is trivalent, with its 4f electrons held in the core, so their levels are left out of the gap. In trials with P alone, no chain of bonds joined the silica to the hafnia in 3 of 16 cells. The shift of such a cell is that of two separate faces with the oxide between them, and not of a bonded gate stack.", "check_against_measurements": "This method missed its check: for six elements, differences between mean shifts were 0.32 V off, where 0.25 was allowed and predicting no change gives 0.44. That supports a large change's direction, and not its size. The other quantities are unchecked. No measured shift was compared for P. No measured shift was compared for Sm.", "limits": "There is no silicon channel, gate metal or fixed charge, and the layer was put at the interface by hand. The potentials have no explicit long-range electrostatics. PET-MAD's energies favour large dipoles more than r²SCAN's do, so it probably exaggerates differences between layers. The slab's free faces can set its gap. The melt's height is fixed by an assumed volume for each oxide, which the added thickness mostly repeats.", "note": "This is one small glass. Its step scatters from glass to glass by 0.6 to 1.2 V, depending on the layer, so only the mean of many is a prediction. A state's shares are as our DFT code divides it among the atoms, and another division would give other shares.", "caution": "Some of these results are doubtful; see the notes after them.", "zero_of_the_shifts": "The blank only adds HfO₂ to HfO₂, which should shift nothing, yet its vacuum step lies 0.26 ± 0.05 V from that of the stack with no layer, for an unknown cause. So the zero of these shifts is unsure by about that much, and those from the blank were mostly more negative than the measured ones.", "threshold_shift_of_all_cells_V": {"mean": -0.531, "standard_error": 0.08, "cells": 126, "mean_from_the_stack_with_no_layer": -0.278}, "r2SCAN": {"vacuum_step_hafnia_less_silica_eV": -1.779, "slab_gap_eV": 3.757, "highest_filled_state_shares": {"O": 0.94, "Si": 0.0, "Hf": 0.0, "Sm": 0.05, "P": 0.0}, "lowest_empty_state_shares": {"O": 0.4, "Si": 0.0, "Hf": 0.6, "Sm": 0.0, "P": 0.0}, "threshold_shift_V": 1.011, "largest_force_left_eV_per_angstrom": 0.074, "dopants": {"P": {"effective_coordination_number": 3.99, "oxygen_bond_angstrom": 1.543, "share_of_its_oxygens_on_Si": 0.0, "share_of_its_oxygens_on_Hf": 0.88}, "Sm": {"effective_coordination_number": 5.0, "oxygen_bond_angstrom": 2.326, "share_of_its_oxygens_on_Si": 0.58, "share_of_its_oxygens_on_Hf": 0.42}}, "Si_O_Si_bridges": 42, "oxygens_on_one_Si": 13, "O_O_bonds": 0}, "structure_from_the_learned_potentials": {"cell_angstrom": [10.5, 10.5, 30.0], "elements": "O Si Si O O Si Si O O Si O O O O O O Si Si O O O O O Si O O O O O Si O O Si Si Si O O O O O Si O Si O O Si O Si O O O O O O Si Si Si O Si O Si O O O O O Si Si Si O O O O O Hf O O O O O Hf O Hf O Hf O O O O Hf O O O O O Hf O Hf Hf O Hf O O Hf Hf O O O O Hf O O Hf O O Hf Hf O Hf Hf O Hf Hf O O O Hf O O O O Hf O Hf O O Hf Hf O O O O O O O O O Sm O O P O Sm O O P O O O Sm O O O Sm Sm Sm", "tags": "1000100101101101111100110000111110100111001011001001100111001011001001112222122121212212112222211222212112121122122112121111112121122112221111111111111111111111111111", "positions_angstrom": [[3.346, 3.195, 12.827], [0.858, 0.258, 6.73], [0.683, 7.931, 6.382], [0.767, 7.976, 8.012], [4.637, 1.518, 17.358], [5.648, 7.048, 6.637], [1.409, 3.101, 6.795], [7.101, 3.858, 12.671], [6.904, 7.275, 5.584], [4.115, 9.921, 12.604], [10.361, 9.281, 12.81], [8.52, 2.298, 8.258], [5.556, 10.318, 11.957], [9.795, 6.612, 14.971], [2.857, 6.079, 8.102], [3.086, 0.563, 11.987], [5.458, 1.355, 15.96], [4.236, 9.129, 15.581], [0.313, 6.092, 9.655], [2.0, 8.06, 9.919], [10.346, 3.455, 6.537], [1.143, 9.414, 5.848], [1.45, 2.766, 11.186], [9.505, 9.186, 11.485], [4.306, 6.373, 5.981], [8.108, 4.556, 7.036], [7.948, 8.412, 7.669], [8.141, 2.042, 5.784], [8.145, 10.08, 11.542], [7.718, 2.622, 9.667], [9.398, 5.177, 11.709], [2.414, 5.03, 10.218], [3.321, 7.149, 13.46], [8.178, 8.204, 6.048], [6.73, 10.447, 10.862], [1.36, 10.481, 8.253], [1.685, 6.778, 5.854], [4.13, 10.097, 14.198], [6.391, 9.389, 9.669], [3.722, 8.352, 12.36], [8.206, 0.493, 6.338], [6.148, 6.028, 7.785], [8.638, 3.799, 12.25], [6.993, 0.261, 7.433], [1.596, 1.211, 17.667], [1.736, 10.15, 17.167], [1.627, 2.932, 8.382], [8.802, 3.104, 6.861], [10.293, 9.684, 10.119], [5.395, 8.51, 7.366], [6.852, 3.969, 9.287], [8.761, 2.866, 10.89], [4.427, 6.014, 13.653], [9.749, 0.4, 6.852], [2.838, 5.842, 6.508], [2.228, 3.438, 9.831], [9.424, 6.233, 10.468], [9.121, 7.65, 11.143], [6.639, 9.308, 8.101], [1.596, 1.596, 6.162], [2.977, 2.147, 11.669], [2.412, 4.269, 6.222], [2.99, 8.038, 14.83], [6.764, 1.41, 10.158], [9.667, 7.594, 5.859], [8.064, 9.692, 5.343], [1.902, 6.448, 9.442], [0.899, 9.18, 9.103], [7.376, 5.182, 8.353], [8.32, 6.036, 9.315], [9.545, 3.446, 13.586], [3.6, 2.588, 10.194], [4.613, 6.574, 22.845], [4.283, 8.323, 24.656], [3.135, 10.074, 24.23], [7.092, 4.824, 24.61], [8.578, 4.859, 20.821], [9.536, 8.327, 24.653], [7.135, 10.077, 22.651], [0.904, 3.342, 18.914], [0.471, 1.324, 23.124], [5.77, 8.193, 20.781], [5.728, 4.823, 23.132], [0.736, 8.382, 20.965], [3.138, 3.073, 24.228], [1.84, 4.829, 24.606], [5.121, 7.818, 16.058], [7.141, 6.568, 22.649], [3.571, 3.032, 19.03], [7.679, 10.307, 20.468], [4.611, 3.074, 22.837], [4.609, 10.077, 22.846], [9.862, 6.577, 22.84], [1.838, 1.324, 24.596], [9.536, 4.829, 24.657], [2.13, 10.136, 20.542], [4.164, 9.66, 19.434], [8.391, 6.574, 24.233], [5.726, 1.326, 23.135], [9.534, 1.32, 24.652], [8.389, 3.075, 24.238], [3.961, 7.037, 19.348], [1.885, 3.078, 22.644], [2.161, 3.047, 20.494], [4.813, 4.724, 19.258], [7.141, 3.074, 22.652], [3.353, 1.244, 20.687], [9.861, 3.078, 22.848], [0.843, 1.246, 20.743], [10.131, 1.651, 18.74], [9.855, 10.074, 22.835], [7.094, 8.324, 24.602], [10.014, 4.913, 19.279], [1.885, 10.071, 22.643], [1.89, 6.574, 22.644], [7.526, 3.12, 20.544], [7.404, 6.521, 20.455], [4.28, 1.328, 24.656], [5.949, 6.151, 16.646], [3.138, 6.573, 24.231], [3.27, 4.858, 20.646], [4.931, 1.336, 19.312], [2.131, 6.506, 20.598], [8.85, 3.274, 18.876], [0.762, 4.823, 21.017], [6.652, 0.117, 18.768], [0.476, 4.828, 23.129], [6.716, 4.692, 15.519], [1.842, 8.326, 24.6], [8.748, 1.462, 20.564], [0.944, 6.498, 19.053], [8.389, 10.073, 24.232], [7.092, 1.328, 24.611], [10.098, 8.244, 19.216], [8.391, 8.416, 20.623], [4.282, 4.82, 24.651], [0.475, 8.328, 23.125], [5.724, 8.325, 23.132], [9.353, 1.58, 16.926], [6.147, 1.28, 21.028], [6.018, 4.905, 21.011], [8.911, 6.608, 19.129], [6.357, 6.066, 18.699], [0.733, 9.786, 15.988], [3.265, 8.339, 21.199], [1.413, 9.429, 18.693], [4.386, 4.914, 17.276], [8.574, 3.401, 15.725], [7.811, 7.126, 16.485], [4.588, 2.389, 15.082], [4.38, 8.304, 20.11], [5.7, 10.216, 15.933], [0.714, 8.255, 14.458], [10.071, 7.764, 17.146], [1.675, 3.834, 15.288], [9.282, 6.657, 16.41], [9.254, 10.115, 18.816], [9.476, 5.212, 17.008], [7.034, 1.784, 15.961], [5.289, 4.063, 13.759], [6.083, 3.083, 19.158], [3.247, 9.736, 16.75], [1.831, 6.515, 13.188], [7.879, 10.426, 16.938], [2.951, 3.039, 16.75], [1.29, 4.314, 13.337]]}, "structure_after_r2SCAN": {"cell_angstrom": [10.5, 10.5, 30.0], "elements": "O Si Si O O Si Si O O Si O O O O O O Si Si O O O O O Si O O O O O Si O O Si Si Si O O O O O Si O Si O O Si O Si O O O O O O Si Si Si O Si O Si O O O O O Si Si Si O O O O O Hf O O O O O Hf O Hf O Hf O O O O Hf O O O O O Hf O Hf Hf O Hf O O Hf Hf O O O O Hf O O Hf O O Hf Hf O Hf Hf O Hf Hf O O O Hf O O O O Hf O Hf O O Hf Hf O O O O O O O O O Sm O O P O Sm O O P O O O Sm O O O Sm Sm Sm", "tags": "1000100101101101111100110000111110100111001011001001100111001011001001112222122121212212112222211222212112121122122112121111112121122112221111111111111111111111111111", "positions_angstrom": [[3.392, 3.256, 12.75], [0.858, 0.258, 6.73], [0.683, 7.931, 6.382], [0.767, 7.976, 8.012], [4.841, 1.735, 17.237], [5.648, 7.048, 6.637], [1.409, 3.101, 6.795], [7.263, 4.002, 12.511], [6.904, 7.275, 5.584], [4.136, 10.047, 12.52], [10.326, 9.409, 12.81], [8.52, 2.298, 8.258], [5.593, 10.424, 11.934], [9.776, 6.679, 14.814], [2.857, 6.079, 8.102], [3.102, 0.631, 11.85], [5.604, 1.56, 15.815], [4.35, 9.348, 15.465], [0.308, 6.093, 9.506], [1.982, 8.069, 9.93], [10.346, 3.455, 6.537], [1.143, 9.414, 5.848], [1.481, 2.786, 11.122], [9.521, 9.217, 11.467], [4.306, 6.373, 5.981], [8.108, 4.556, 7.036], [7.948, 8.412, 7.669], [8.141, 2.042, 5.784], [8.139, 10.066, 11.52], [7.737, 2.637, 9.647], [9.595, 5.182, 11.614], [2.382, 5.078, 10.239], [3.377, 7.326, 13.401], [8.178, 8.204, 6.048], [6.75, 10.472, 10.832], [1.36, 10.481, 8.253], [1.685, 6.778, 5.854], [4.125, 10.295, 14.096], [6.39, 9.399, 9.666], [3.772, 8.485, 12.278], [8.206, 0.493, 6.338], [6.148, 6.028, 7.785], [8.788, 3.825, 12.117], [6.993, 0.261, 7.433], [1.779, 1.434, 17.662], [1.894, 10.402, 17.079], [1.627, 2.932, 8.382], [8.802, 3.104, 6.861], [10.294, 9.712, 10.102], [5.395, 8.51, 7.366], [6.852, 3.969, 9.287], [8.859, 2.871, 10.792], [4.481, 6.193, 13.579], [9.749, 0.4, 6.852], [2.838, 5.842, 6.508], [2.238, 3.49, 9.793], [9.477, 6.263, 10.398], [9.216, 7.657, 11.137], [6.639, 9.308, 8.101], [1.596, 1.596, 6.162], [3.017, 2.218, 11.594], [2.412, 4.269, 6.222], [3.106, 8.205, 14.783], [6.792, 1.436, 10.151], [9.667, 7.594, 5.859], [8.064, 9.692, 5.343], [1.896, 6.474, 9.413], [0.899, 9.18, 9.103], [7.376, 5.182, 8.353], [8.293, 6.049, 9.334], [9.679, 3.431, 13.422], [3.642, 2.693, 10.13], [4.815, 6.866, 22.669], [4.485, 8.616, 24.48], [3.337, 10.366, 24.054], [7.294, 5.116, 24.433], [8.764, 5.158, 20.65], [9.738, 8.619, 24.477], [7.337, 10.37, 22.474], [1.091, 3.632, 18.743], [0.673, 1.616, 22.947], [5.951, 8.472, 20.604], [5.93, 5.116, 22.955], [0.916, 8.646, 20.801], [3.34, 3.366, 24.051], [2.042, 5.122, 24.43], [5.261, 8.055, 15.925], [7.343, 6.86, 22.472], [3.777, 3.29, 18.904], [7.891, 10.583, 20.307], [4.813, 3.366, 22.66], [4.811, 10.369, 22.669], [10.064, 6.87, 22.664], [2.041, 1.616, 24.42], [9.738, 5.122, 24.48], [2.322, 10.43, 20.371], [4.358, 9.945, 19.264], [8.593, 6.867, 24.057], [5.928, 1.618, 22.958], [9.736, 1.612, 24.475], [8.591, 3.367, 24.062], [4.141, 7.33, 19.175], [2.087, 3.37, 22.467], [2.345, 3.329, 20.321], [4.996, 4.988, 19.104], [7.343, 3.367, 22.475], [3.546, 1.517, 20.545], [10.063, 3.37, 22.671], [1.032, 1.529, 20.596], [10.292, 1.92, 18.616], [10.057, 10.366, 22.659], [7.296, 8.616, 24.425], [10.186, 5.197, 19.112], [2.087, 10.364, 22.466], [2.092, 6.866, 22.467], [7.716, 3.41, 20.369], [7.584, 6.811, 20.276], [4.482, 1.621, 24.479], [6.088, 6.392, 16.495], [3.34, 6.865, 24.055], [3.45, 5.146, 20.472], [5.135, 1.604, 19.17], [2.316, 6.798, 20.415], [9.03, 3.551, 18.73], [0.956, 5.124, 20.844], [6.857, 0.358, 18.621], [0.678, 5.12, 22.952], [6.86, 4.952, 15.379], [2.044, 8.618, 24.424], [8.947, 1.75, 20.414], [1.124, 6.774, 18.871], [8.591, 10.366, 24.056], [7.294, 1.621, 24.434], [10.292, 8.507, 19.058], [8.586, 8.688, 20.478], [4.484, 5.112, 24.474], [0.677, 8.62, 22.949], [5.926, 8.618, 22.955], [9.523, 1.806, 16.818], [6.362, 1.568, 20.865], [6.21, 5.184, 20.844], [9.085, 6.908, 18.95], [6.534, 6.328, 18.535], [0.842, 10.139, 15.924], [3.456, 8.631, 21.035], [1.609, 9.62, 18.558], [4.528, 5.188, 17.137], [8.812, 3.628, 15.559], [7.937, 7.435, 16.39], [4.677, 2.568, 14.968], [4.56, 8.591, 19.937], [5.805, 10.426, 15.743], [0.773, 8.415, 14.491], [10.253, 7.991, 16.88], [1.523, 4.016, 15.225], [9.366, 6.867, 16.273], [9.473, 10.375, 18.7], [9.573, 5.474, 16.947], [7.177, 1.982, 15.75], [5.419, 4.227, 13.601], [6.278, 3.359, 18.986], [3.385, 9.972, 16.64], [1.89, 6.722, 13.127], [8.082, 10.56, 16.709], [3.03, 3.294, 16.611], [1.337, 4.473, 13.158]]}, "notes_on_the_results": {"known_limit": "Where our DFT code holds a lanthanide's 4f shell in the core, it uses pslibrary's PAW files with an added f projector. That projector was set by agreement with VASP, so a repeat in VASP isn't wholly independent. "}, "run_times": ["melt and quench of 2 cells with the learned potential PET-MAD, 64 runs (166 atoms): 2,978 to 6,451 s each on 4 vCPUs (AMD EPYC, Intel Xeon).", "r²SCAN relaxation in our DFT code, 128 runs (166 atoms): 169 to 1,270 s each on 16 vCPUs (AMD EPYC, Intel Xeon).", "HSE06 single point in our DFT code, 3 runs (166 atoms): 434 to 578 s each on 16 vCPUs (AMD EPYC)."]}